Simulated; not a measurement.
{"material": "amorphous Si₀.₉Al₀.₁O₁.₉₅ on GaSb", "family": "amorphous insulators on silicon, germanium and other cubic channels", "design": {"channel": "GaSb", "host": "Si", "guest": "Al", "share": 0.1, "nitrogen": 0}, "what": "one cell of amorphous Si₀.₉Al₀.₁O₁.₉₅", "formula": "Al4O78Si36", "method": "Quenched from the melt with the learned potential PET-MAD, which also gave the vibrations, and relaxed with its cell in r²SCAN (our DFT code). The gap with vibrations is from one snapshot, so its difference from the gap at rest is noisy. A gap is at Γ. It passes over one filled level for every 20 anions, and up to as many empty ones that are spread over fewer than ten atoms. The optical permittivity is from r²SCAN in VASP.", "check_against_measurements": {"summary": "This method failed its check, against internal photoemission from one group on 12 channels and photoemission from seven groups on silicon. Between channels, a change in the insulator's conduction edge over the channel's valence edge was 0.68 eV off (root mean square), where 0.5 was allowed and predicting no change gives 0.70. A change of insulator was 0.69 eV off for electrons, against 0.64, and 0.87 for holes, against 0.92. Without silica, both were about twice as far off as predicting no change. Against internal photoemission, the conduction edges of insulators other than silica lay 0.5 eV too low on silicon, on average, and 0.5 eV too high on germanium. Barriers for holes were 0.7 eV too high on average, and Al₂O₃'s and HfO₂'s on silicon 0.9 to 2.3 eV too high. Nine of the alloy channels weren't compared, SiGe among them. The channel's gap, which the barrier for electrons subtracts, is unchecked, as are the density, the permittivity and the bonds.", "properties": {}}, "caveats": ["By our own rule, a cell is partly crystallised if its cations' strongest Bragg peak is over half a perfect crystal's. Glassy ones have 0.15 to 0.4 of it, and some lie between.", "The hybrid's gaps of these glasses can miss those of real films by about 2 eV either way. Silica's is 9.9 eV against a measured 8.9 (Afanas'ev and Stesmans, 2000)."], "quench_ps": 13.8, "partly_crystallised": false, "density_g_cm3": 2.116, "optical_permittivity_zz": 2.08, "gap_ev": {"r2scan": 5.355, "hse06": 6.447, "dielectric_dependent_pbe0": 9.572, "dielectric_dependent_pbe0_with_vibrations": 9.475}, "cations": {"Al": {"anions_around": 3.5, "median_bond_angstrom": 1.725}, "Si": {"anions_around": 3.972, "median_bond_angstrom": 1.619}}, "largest_force_left_ev_angstrom": 0.051, "structure_from_learned_potential": {"lattice_angstrom": [[12.281, 0.0, 0.0], [0.0, 12.281, 0.0], [0.0, 0.0, 12.281]], "sites_fractional": [["O", 0.9304, 0.9531, 0.5309], ["Si", 0.9283, 0.9081, 0.4084], ["Si", 0.7917, 0.7464, 0.7434], ["Al", 0.4283, 0.8326, 0.6246], ["O", 0.0351, 0.7701, 0.8725], ["O", 0.9192, 0.7755, 0.3971], ["O", 0.773, 0.2543, 0.9686], ["O", 0.3494, 0.0404, 0.9688], ["O", 0.9998, 0.5693, 0.9474], ["Si", 0.7286, 0.7573, 0.9726], ["O", 0.043, 0.5895, 0.6169], ["Si", 0.8167, 0.4552, 0.415], ["O", 0.6566, 0.269, 0.7901], ["O", 0.3886, 0.0927, 0.1687], ["Si", 0.0091, 0.1032, 0.7953], ["Si", 0.3637, 0.8199, 0.2313], ["O", 0.8176, 0.9598, 0.3586], ["Si", 0.9481, 0.6758, 0.9007], ["O", 0.8702, 0.7373, 0.006], ["Si", 0.1525, 0.5616, 0.6877], ["O", 0.1464, 0.1027, 0.4559], ["O", 0.8668, 0.6537, 0.8023], ["O", 0.8763, 0.4894, 0.5285], ["O", 0.3815, 0.8301, 0.8997], ["O", 0.0322, 0.9578, 0.3443], ["O", 0.7011, 0.4057, 0.4534], ["Si", 0.17, 0.3777, 0.4282], ["O", 0.0754, 0.4086, 0.5155], ["Si", 0.4805, 0.5521, 0.3787], ["O", 0.4539, 0.322, 0.8112], ["O", 0.2998, 0.7022, 0.2376], ["O", 0.5927, 0.5289, 0.5965], ["Si", 0.3467, 0.7577, 0.0074], ["O", 0.6934, 0.9983, 0.1918], ["O", 0.0549, 0.8274, 0.0702], ["O", 0.768, 0.0463, 0.9948], ["O", 0.5911, 0.623, 0.3812], ["O", 0.9681, 0.3233, 0.1622], ["Si", 0.5883, 0.6302, 0.6791], ["Si", 0.8506, 0.146, 0.9618], ["O", 0.3627, 0.8491, 0.1019], ["O", 0.8746, 0.8857, 0.1654], ["O", 0.0764, 0.8275, 0.6122], ["Si", 0.3497, 0.5945, 0.1742], ["Si", 0.2496, 0.41, 0.0543], ["O", 0.4475, 0.5488, 0.2504], ["Al", 0.0391, 0.2766, 0.0485], ["Si", 0.5404, 0.2658, 0.7253], ["Si", 0.1897, 0.7635, 0.6136], ["O", 0.7308, 0.8007, 0.8487], ["O", 0.3934, 0.615, 0.4566], ["O", 0.1074, 0.339, 0.3211], ["O", 0.2032, 0.6904, 0.5026], ["Si", 0.316, 0.9486, 0.8827], ["O", 0.5509, 0.0226, 0.037], ["O", 0.1814, 0.3017, 0.0764], ["Si", 0.9845, 0.2995, 0.2868], ["Si", 0.2665, 0.156, 0.4768], ["O", 0.2677, 0.4948, 0.1562], ["O", 0.3736, 0.3936, 0.0057], ["O", 0.1097, 0.4805, 0.7785], ["O", 0.2522, 0.2872, 0.477], ["Si", 0.7045, 0.3351, 0.8937], ["Si", 0.2726, 0.5783, 0.493], ["O", 0.3454, 0.9972, 0.7655], ["Si", 0.4653, 0.328, 0.9434], ["Si", 0.4395, 0.0925, 0.047], ["O", 0.7556, 0.4523, 0.8726], ["O", 0.017, 0.5868, 0.4003], ["O", 0.2194, 0.7269, 0.9872], ["O", 0.8851, 0.1229, 0.8337], ["O", 0.5877, 0.392, 0.9569], ["O", 0.7059, 0.6929, 0.6633], ["O", 0.3118, 0.9244, 0.2904], ["O", 0.8705, 0.8327, 0.6884], ["Si", 0.5904, 0.4198, 0.5247], ["Si", 0.1265, 0.8146, 0.9578], ["O", 0.9623, 0.1541, 0.0266], ["O", 0.9505, 0.6862, 0.2084], ["O", 0.4759, 0.2111, 0.002], ["O", 0.1922, 0.6838, 0.7216], ["O", 0.3225, 0.1164, 0.5884], ["Si", 0.772, 0.9096, 0.2477], ["O", 0.1863, 0.92, 0.9054], ["Si", 0.0032, 0.5186, 0.5153], ["Al", 0.6444, 0.534, 0.9075], ["O", 0.4974, 0.4323, 0.4308], ["Si", 0.0758, 0.4659, 0.9054], ["O", 0.4794, 0.9598, 0.6072], ["Si", 0.9233, 0.656, 0.3371], ["O", 0.1108, 0.17, 0.8158], ["O", 0.1904, 0.485, 0.9649], ["O", 0.5719, 0.5869, 0.8012], ["O", 0.0132, 0.3583, 0.9347], ["Si", 0.0838, 0.0804, 0.3398], ["O", 0.4858, 0.8045, 0.2742], ["O", 0.2367, 0.4895, 0.4027], ["Si", 0.3069, 0.0555, 0.2658], ["O", 0.4964, 0.7171, 0.6473], ["O", 0.0083, 0.9932, 0.7263], ["O", 0.2918, 0.8421, 0.6166], ["O", 0.4988, 0.1432, 0.7088], ["Si", 0.9427, 0.7846, 0.1219], ["O", 0.6803, 0.8541, 0.0432], ["O", 0.2538, 0.518, 0.6117], ["Al", 0.6, 0.7356, 0.304], ["O", 0.6768, 0.6414, 0.9947], ["O", 0.719, 0.7923, 0.2699], ["Si", 0.973, 0.9001, 0.6422], ["O", 0.8192, 0.5711, 0.3428], ["O", 0.5579, 0.3214, 0.6068], ["O", 0.8878, 0.3616, 0.3553], ["Si", 0.4106, 0.056, 0.665], ["O", 0.3992, 0.6455, 0.057], ["O", 0.988, 0.1683, 0.3178], ["Si", 0.673, 0.9866, 0.0619], ["O", 0.1783, 0.0825, 0.2454], ["O", 0.344, 0.1188, 0.3754]]}, "structure_after_r2scan": {"lattice_angstrom": [[12.366, -0.078, 0.463], [-0.078, 12.002, 0.339], [0.463, 0.339, 12.545]], "sites_fractional": [["O", 0.9132, 0.9499, 0.5254], ["Si", 0.9195, 0.9098, 0.4055], ["Si", 0.8113, 0.7525, 0.7546], ["Al", 0.4409, 0.845, 0.6186], ["O", 0.0432, 0.7749, 0.8801], ["O", 0.9058, 0.7755, 0.3986], ["O", 0.7689, 0.2469, 0.9595], ["O", 0.368, 0.0406, 0.9543], ["O", 0.0072, 0.5684, 0.9604], ["Si", 0.7351, 0.7507, 0.9777], ["O", 0.0302, 0.5803, 0.6183], ["Si", 0.8145, 0.4474, 0.4266], ["O", 0.6428, 0.2569, 0.7978], ["O", 0.3875, 0.0763, 0.1613], ["Si", 0.0213, 0.1123, 0.7808], ["Si", 0.3525, 0.811, 0.2284], ["O", 0.8215, 0.9725, 0.3488], ["Si", 0.9555, 0.6761, 0.911], ["O", 0.872, 0.7324, 0.0152], ["Si", 0.1411, 0.5707, 0.6808], ["O", 0.1489, 0.0901, 0.4577], ["O", 0.878, 0.6547, 0.8179], ["O", 0.8705, 0.473, 0.5367], ["O", 0.3863, 0.8253, 0.9045], ["O", 0.0343, 0.9526, 0.3471], ["O", 0.6951, 0.4004, 0.4631], ["Si", 0.1648, 0.3801, 0.4221], ["O", 0.0715, 0.4014, 0.5167], ["Si", 0.4719, 0.5444, 0.3728], ["O", 0.4464, 0.3268, 0.8284], ["O", 0.2916, 0.6884, 0.246], ["O", 0.6097, 0.555, 0.5853], ["Si", 0.3404, 0.7513, 0.0129], ["O", 0.6932, 0.0015, 0.1854], ["O", 0.053, 0.8278, 0.0722], ["O", 0.7723, 0.0329, 0.9858], ["O", 0.5841, 0.612, 0.3484], ["O", 0.9657, 0.3168, 0.1724], ["Si", 0.608, 0.645, 0.6773], ["Si", 0.8529, 0.1423, 0.9598], ["O", 0.3418, 0.8447, 0.1022], ["O", 0.8696, 0.8854, 0.164], ["O", 0.0938, 0.8637, 0.5878], ["Si", 0.3386, 0.58, 0.1828], ["Si", 0.244, 0.4027, 0.0603], ["O", 0.4271, 0.5222, 0.2569], ["Al", 0.0322, 0.2697, 0.0571], ["Si", 0.5293, 0.2722, 0.7391], ["Si", 0.194, 0.7801, 0.5916], ["O", 0.7461, 0.8072, 0.8575], ["O", 0.39, 0.6212, 0.4455], ["O", 0.1023, 0.3528, 0.3193], ["O", 0.1974, 0.7028, 0.4878], ["Si", 0.3251, 0.9463, 0.8813], ["O", 0.5548, 0.0068, 0.0357], ["O", 0.1727, 0.2913, 0.0817], ["Si", 0.9848, 0.2997, 0.2946], ["Si", 0.2668, 0.1504, 0.4691], ["O", 0.2514, 0.4863, 0.1592], ["O", 0.3731, 0.3859, 0.0238], ["O", 0.1118, 0.4944, 0.7858], ["O", 0.2473, 0.2838, 0.4574], ["Si", 0.6998, 0.3268, 0.8861], ["Si", 0.2656, 0.5881, 0.4828], ["O", 0.3462, 0.9842, 0.7567], ["Si", 0.4657, 0.3274, 0.9547], ["Si", 0.4462, 0.0803, 0.0421], ["O", 0.7545, 0.4446, 0.8497], ["O", 0.0111, 0.5877, 0.4072], ["O", 0.2162, 0.7187, 0.9909], ["O", 0.902, 0.1283, 0.8358], ["O", 0.5883, 0.3913, 0.9553], ["O", 0.7305, 0.704, 0.6745], ["O", 0.3026, 0.912, 0.2944], ["O", 0.9014, 0.8386, 0.7032], ["Si", 0.5884, 0.4365, 0.5344], ["Si", 0.1298, 0.8134, 0.9628], ["O", 0.9503, 0.1516, 0.0339], ["O", 0.9466, 0.6843, 0.2158], ["O", 0.4873, 0.2058, 0.0073], ["O", 0.1734, 0.6991, 0.7009], ["O", 0.3193, 0.1191, 0.5808], ["Si", 0.7706, 0.9189, 0.2497], ["O", 0.1956, 0.9229, 0.9131], ["Si", 0.9959, 0.5108, 0.5206], ["Al", 0.6509, 0.5316, 0.8969], ["O", 0.4933, 0.4368, 0.451], ["Si", 0.0833, 0.4671, 0.9121], ["O", 0.486, 0.9792, 0.5969], ["Si", 0.9189, 0.6554, 0.3451], ["O", 0.1285, 0.1611, 0.8079], ["O", 0.1979, 0.4782, 0.9636], ["O", 0.5808, 0.589, 0.7955], ["O", 0.0186, 0.3548, 0.9417], ["Si", 0.0883, 0.0767, 0.3468], ["O", 0.4784, 0.8008, 0.2498], ["O", 0.2316, 0.4977, 0.3998], ["Si", 0.307, 0.0468, 0.2663], ["O", 0.523, 0.7399, 0.6475], ["O", 0.0079, 0.0303, 0.6868], ["O", 0.3102, 0.8377, 0.591], ["O", 0.4782, 0.1557, 0.7106], ["Si", 0.9383, 0.7827, 0.1252], ["O", 0.682, 0.8386, 0.0559], ["O", 0.2426, 0.5274, 0.6031], ["Al", 0.5902, 0.7406, 0.2906], ["O", 0.6829, 0.6293, 0.988], ["O", 0.709, 0.8055, 0.2906], ["Si", 0.9815, 0.9198, 0.6266], ["O", 0.8159, 0.5687, 0.3575], ["O", 0.5523, 0.3473, 0.6307], ["O", 0.8854, 0.3558, 0.3649], ["Si", 0.4064, 0.0643, 0.6578], ["O", 0.3934, 0.6391, 0.066], ["O", 0.9948, 0.1675, 0.3342], ["Si", 0.6752, 0.9759, 0.0622], ["O", 0.1836, 0.0855, 0.2498], ["O", 0.3462, 0.1096, 0.3689]]}, "run_times": ["r²SCAN and HSE06 on the channel's crystal in our DFT code (8 atoms): 64 s on 16 vCPUs (AMD EPYC).", "melt, quench and vibrations of the glass with PET-MAD, 6 runs (118 atoms): 2,426 to 2,746 s each on 4 vCPUs (AMD EPYC).", "r²SCAN relaxation of the glass in our DFT code, 6 runs (118 atoms): 82 to 181 s each on 16 vCPUs (AMD EPYC, Intel Xeon).", "levels of the glass in our DFT code, once with HSE06 and twice with dielectric-dependent PBE0, 6 runs (118 atoms): 219 to 574 s each on 16 vCPUs (AMD EPYC, Intel Xeon).", "melt and quench of the insulator on the channel with PET-MAD, 10 runs (277 atoms): 656 to 2,499 s each on 16 vCPUs (AMD EPYC, Intel Xeon).", "r²SCAN relaxation of the stack in our DFT code, 10 runs (277 atoms): 519 to 1,023 s each on 16 vCPUs (Intel Xeon)."]}